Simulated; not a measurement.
{"property": "capture of carriers at a defect's level", "host": "zinc-blende InP", "formula": "InP", "space_group": "F-43m", "defect": "Ga on a site of P", "symbol": "Ga_P", "level": "(-1/-2)", "series": ["Capture at the levels of Ga_P in zinc-blende InP", "Capture at the (-1/-2) level of Ga_P in zinc-blende InP, alone and with a neighbouring defect", "Capture at the (-1/-2) level of defects on a site of P in zinc-blende InP", "Capture at the (-1/-2) level of Ga on an anion's site, in several hosts"], "method": "Every value is calculated by DFT, and not measured, in our plane-wave PAW DFT code. Each is under its method's name: the screened hybrid HSE06; DD-r²SCAN, which is r²SCAN with a share of 1/ε∞ = 0.103 of unscreened exact exchange; the middle-range hybrid HISS; or plain r²SCAN, whose gap is too narrow. The cell has 216 sites, on r²SCAN's lattice, with one mean-value k-point and smooth cutoffs centred on 300 eV (HSE06 and HISS) and 360 eV (DD-r²SCAN and r²SCAN). Each charge's start came from a search of many sites, shapes and spins in r²SCAN and HSE06, on an earlier build. HSE06 relaxed those starts. To find two states that a downhill path joins, one charge's structure is then given the other charge and relaxed. Each method relaxed both states at those spins, and followed each along the line through the minima, with closed shells kept unpolarised. Lower electronic states were searched for at both minima's structures, and not at the other points. The points take a looser SCF tolerance than the default, which moved a test's energy by under 0.2 meV. Where the carrier leaves its orbital on the defect, the difference of the two curves is extended as a straight line. Levels have Kumagai and Oba's correction (Phys. Rev. B 89, 195205), and count from that method's own band edges. The ions beyond the cell are added, as a second vibration that a point charge displaces, to the relaxation energies, Huang–Rhys factors, light, barriers and cross-sections. Cross-sections follow Alkauskas, Yan and Van de Walle (Phys. Rev. B 90, 075202), on each method's anharmonic curves. All take HSE06's electron–phonon coupling with the bands within 26 meV of the edge, uncorrected for the cell's charge, and a point charge's Sommerfeld factor at HSE06's harmonic mean mass. That analysis is by our own code. There is no spin–orbit coupling, dispersion term, vibrational entropy or narrowing of the gap by vibrations.", "lab_check": {"result": "This kind missed most of the marks that were set before it was compared with measurements. Only its levels passed. The figures are HSE06's, mostly for Si, Ge and GaN, and no gate oxide or silicon nitride was checked.", "levels": "Passed in HSE06 and DD-r²SCAN, and missed in the other two. 55 of 57 were found, and missed by 0.13 eV on average (10% of the gap), and by up to 0.67. DD-r²SCAN's missed by 0.13, HISS's by 0.18 and r²SCAN's by 0.28. Differences within a host missed by 0.14 eV, which is 90% of their mean size, though those over 0.2 eV had the right sign in 93% of pairs. The only three in oxides (Ga₂O₃ and ZnO) were all about 0.4 eV too shallow (34 to 71% of their depth). HSE06's gaps of GaN and AlN are 8% too narrow, and the other hybrids' 5 to 16% too wide. Oxides' gaps may be further off.", "relaxation_energies": "Missed. 20 were too large by 0.17 eV on average (53% of the measured mean), as an offset and not a factor, and the other hybrids' were larger still. In GaN about 0.07 eV of that comes from how the measured ones are defined. Changes within a host were good to 28%, and those over 0.1 eV had the right sign in 96% of pairs. Ten phonon energies were 37% too low, largely as they leave out the ions beyond the cell.", "light": "Missed. All 16 energies were too low, by 0.45 eV on average (17%; DD-r²SCAN's missed by 12% and HISS's by 11%) and by up to 1.3 in ZnO, though changes over 0.2 eV within a host all had the right sign. Ten widths in GaN were within 11% on average, but their order was unreliable.", "cross_sections": "Missed badly. 30 of 44 got a value. The 16 that release under three times their relaxation energy were off by a median factor of 10, and by up to 10⁵. The other 14 were off by a median factor of about 6,000, and by up to 10¹⁰ or more, nearly all too low, as were all 7 at attractive centres.", "barriers": "Missed. The cross-sections' own had a value for only 11, which missed by 0.02 eV on average, or as much as their size. Of the 16 classical barriers on the curves, 8 were under 0.1 eV, and the rest were 0.12 to 2.3 eV. So a high barrier or a small cross-section here doesn't show that the real capture is slow."}, "known_error": "A random sample, of 69 levels of 25 defects, was repeated in HSE06 in a cell about twice as large, at one k-point. In gaps over 2 eV the levels moved by 0.3% of the gap on average, the relaxation energies by 1.5% of their mean and the barriers by 5% of theirs. In narrower gaps those were 1.3%, 7% and 27%, the last mostly in a few cases. Cross-sections typically moved under twofold, but at worst by over 10⁵ (in Ge). By the later, fuller set of those repeats, about one in nine distances between the minima, and one in seven Huang–Rhys factors, moved by 10% or more. Searching 26 crossings in all coordinates changed their barriers by about 20% of their mean, and lowered 5 by over 0.1 eV. In a small cell, VASP's HSE06 repeated 172 sums of the two relaxation energies to 0.3% of their mean in the wider gaps, and to 0.5% in the narrower. In one more it ended in another electronic state, and was 55% higher. A barrier that rests on an extended curve is rough. Searching 61 defects again, with three times the random moves, found a lower state at 7 of their 183 stable charges (4%).", "definitions": "Q is the mass-weighted distance along the straight line from the higher charge's minimum (x = 0) to the lower's (x = 1). A charge's relaxation energy is its energy at the other's structure above its own minimum. Its phonon energy is from the cell's curvature along Q about that minimum, and its Huang–Rhys factor counts the phonons in its relaxation. A barrier on the curves is the least classical energy at which the two states meet, with the carrier at its band's edge. Tunnelling or a crossing off the line can make a real activation energy far lower, and a repulsive centre's field adds to it. Marcus's is (released − λ)²/4λ, for the mean relaxation energy λ, where the two are within twofold. A capture is inverted if it releases more than the final charge's relaxation energy. Light's energies are vertical ones, between the level and that band's edge. They're given where they lie in the gap and both charges keep the carrier on the defect, and don't show that it glows. A width is at half height, for a Gaussian. It takes one vibration along the line for all those in the cell, and so is narrower than they would give wherever soft and stiff ones both take part. A cross-section is for direct capture by many phonons alone, into one final structure, and is the coefficient over √(3kT/m), with the density-of-states mass. It leaves out capture through excited or hydrogen-like states, other vibrations, Auger capture and light, so a real one can be far larger. The carrier is taken to be in its band, though many oxides trap holes by themselves. A host's atom between the sites, with an empty site beside it, has sometimes just swung aside by about 1 Å, with its bonds whole. A small v is a vacancy.", "notes_with_values_in_HSE06_unless_they_name_another_method": ["Some of these results are doubtful; see the notes after them."], "band_gap_eV": {"HSE06": 1.35, "DD-r²SCAN": 1.48, "HISS": 1.73, "r²SCAN": 1.03}, "level_above_valence_band_eV": {"HSE06": 1.09, "DD-r²SCAN": 1.12, "HISS": 1.27, "r²SCAN": 0.87}, "distance_between_the_minima_u½Å": {"HSE06": 3.02, "DD-r²SCAN": 3.04, "HISS": 2.86, "r²SCAN": 3.17}, "longest_move_of_an_atom_Å": {"HSE06": 0.12, "DD-r²SCAN": 0.12, "HISS": 0.12, "r²SCAN": 0.12}, "part_of_each_relaxation_energy_from_ions_beyond_the_cell_eV": 0.03, "states": [{"charge": -1, "net_spin_μB": 1, "structure_in_HSE06": "One Ga lies on a 4-fold site of P, with 4 In at 2.54 to 2.70 Å.", "relaxation_energy_eV": {"HSE06": 0.24, "DD-r²SCAN": 0.23, "HISS": 0.28, "r²SCAN": 0.2}, "phonon_energy_meV": {"HSE06": 14, "DD-r²SCAN": 13, "HISS": 15, "r²SCAN": 12}, "Huang_Rhys_factor": {"HSE06": 16.0, "DD-r²SCAN": 16.0, "HISS": 17.0, "r²SCAN": 15.0}}, {"charge": -2, "net_spin_μB": 0, "structure_in_HSE06": "One Ga lies on a 4-fold site of P, with 4 In at 2.52 to 2.53 Å.", "relaxation_energy_eV": {"HSE06": 0.27, "DD-r²SCAN": 0.26, "HISS": 0.32, "r²SCAN": 0.22}, "phonon_energy_meV": {"HSE06": 16, "DD-r²SCAN": 15, "HISS": 18, "r²SCAN": 13}, "Huang_Rhys_factor": {"HSE06": 16.0, "DD-r²SCAN": 16.0, "HISS": 17.0, "r²SCAN": 16.0}}], "electron_capture": {"reaction": "Ga_P(-1) + e⁻ → Ga_P(-2)", "centre": "repulsive", "energy_released_eV": {"HSE06": 0.26, "DD-r²SCAN": 0.36, "HISS": 0.46, "r²SCAN": 0.16}, "barrier_on_the_curves_eV": {"HSE06": 0.0, "DD-r²SCAN": 0.01, "HISS": 0.01, "r²SCAN": 0.0}, "Marcus's_barrier_eV": {"HSE06": 0.0, "DD-r²SCAN": 0.01, "HISS": 0.02, "r²SCAN": 0.0}, "emitted_light_eV": {"DD-r²SCAN": 0.1, "HISS": 0.14}, "absorbed_light_that_frees_the_carrier_eV": {"HSE06": 0.5, "DD-r²SCAN": 0.6, "HISS": 0.74, "r²SCAN": 0.36}, "doubts_on_the_cross_section": "The coupling along the line is very weak, as it is where symmetry forbids it, so other vibrations, or a band just past the edge, may carry the capture.", "direct_multiphonon_cross_section_at_300_K_cm²": {"HSE06": 1.2e-17, "DD-r²SCAN": 1.3e-17, "HISS": 9.2e-18, "r²SCAN": 1e-17}, "its_range_among_the_hybrids_in_decades": 0.2, "in_HSE06": {"coupling_eV_per_u½Å": 0.0014, "coupling_taken_at": "Ga_P(-2)", "Sommerfeld_factor_at_300_K": 0.18, "coefficient_at_300_K_cm³_per_s": 4.9e-10, "cross_section_cm²": {"150 K": 1.1e-17, "450 K": 1.1e-17}, "its_activation_energy_near_300_K_eV": 0.0}}, "hole_capture": {"reaction": "Ga_P(-2) + h⁺ → Ga_P(-1)", "centre": "attractive", "energy_released_eV": {"HSE06": 1.09, "DD-r²SCAN": 1.12, "HISS": 1.27, "r²SCAN": 0.87}, "barrier_rests_on_an_extended_curve_in": "HSE06, DD-r²SCAN, HISS and r²SCAN", "barrier_on_the_curves_eV": {"HSE06": 1.04, "DD-r²SCAN": 1.31, "HISS": 1.33, "r²SCAN": 0.65}, "Marcus's_barrier_eV": {"HSE06": 0.68, "DD-r²SCAN": 0.77, "HISS": 0.79, "r²SCAN": 0.52}, "emitted_light_eV": {"HSE06": 0.85, "DD-r²SCAN": 0.88, "HISS": 0.99, "r²SCAN": 0.67}, "its_width_at_0_K_eV": {"HSE06": 0.15, "DD-r²SCAN": 0.13, "HISS": 0.16, "r²SCAN": 0.13}, "absorbed_light_that_frees_the_carrier_eV": {"DD-r²SCAN": 1.37, "HISS": 1.59}, "doubts_on_the_cross_section": "In HSE06 the capture releases over three times its relaxation energy, where one vibration gives far too little, and other routes usually take over. An attractive centre often captures much faster through its hydrogen-like states.", "direct_multiphonon_cross_section_at_300_K_cm²": {"HSE06": 3e-24, "DD-r²SCAN": "under 1e-24", "HISS": "under 1e-24", "r²SCAN": 7.4e-21}, "in_HSE06": {"coupling_eV_per_u½Å": 0.013, "coupling_taken_at": "Ga_P(-1)", "Sommerfeld_factor_at_300_K": 11.0, "coefficient_at_300_K_cm³_per_s": 4.2e-17, "cross_section_cm²": {"150 K": "under 1e-24", "450 K": 5.2e-22}}}, "agreement_between_methods": {"the_level_lies": {"in the gap's upper half": "HSE06, DD-r²SCAN, HISS and r²SCAN"}, "the_lower_barrier_on_the_curves_is": {"the electron's": "HSE06, DD-r²SCAN, HISS and r²SCAN"}, "the_electron's_capture_is": {"not inverted": "HSE06 and r²SCAN", "inverted": "DD-r²SCAN and HISS"}, "the_hole's_capture_is": {"inverted": "HSE06, DD-r²SCAN, HISS and r²SCAN"}, "range_of_λ_among_the_hybrids_as_percent_of_its_mean": 19}, "atoms_in_HSE06": {"orbital_that_takes_the_carrier": "By Löwdin's projections at x = 0.5 and one k-point, which can make like atoms differ, it has 27% on Ga1 (mostly p), 20% on In4 (mostly p) and 5% on P1 (mostly p), and 5% on the half of the atoms that is furthest from the defect.", "bonds_and_near_distances_that_change_most_Å_from_-1_to_-2": ["In4–Ga1 2.703 → 2.523", "P4–In4 2.547 → 2.596", "In3–Ga1 2.561 → 2.523", "In5–P1 2.559 → 2.524", "In3–P3 2.561 → 2.595", "In6–P2 2.558 → 2.524"], "columns": "atom | place at x = 0, in Å from the defect's middle | move to x = 1, in Å | moments at x = 0 and 1, in μB | Bader charges likewise", "nearest_atoms": ["Ga1 | 0.00 0.00 0.00 | 0.03 0.05 -0.06 | 0.25 0.00 | -0.19 -0.19", "In1 | 1.54 -1.43 1.43 | -0.06 0.03 -0.03 | 0.02 0.00 | 0.68 0.66", "In2 | -1.40 1.61 1.41 | -0.02 -0.10 0.00 | 0.04 0.00 | 0.68 0.66", "In3 | -1.39 -1.41 -1.62 | -0.03 -0.01 0.11 | 0.05 0.00 | 0.69 0.66", "In4 | 1.50 1.58 -1.60 | -0.01 -0.07 0.09 | 0.22 0.00 | 0.77 0.66", "P1 | 2.98 3.00 -0.04 | 0.04 0.04 -0.03 | 0.06 0.00 | -0.97 -0.99", "P2 | 2.98 0.03 -3.02 | 0.04 0.04 -0.03 | 0.05 0.00 | -0.98 -0.99", "P3 | 0.03 -2.97 -3.07 | -0.02 0.03 0.03 | 0.00 0.00 | -0.99 -0.99", "P4 | 0.00 3.03 -3.04 | 0.06 0.00 0.01 | 0.04 0.00 | -0.98 -0.99", "In5 | 4.46 4.47 -1.52 | 0.03 0.02 0.00 | 0.02 0.00 | 0.98 0.98", "In6 | 4.46 1.51 -4.49 | 0.02 0.00 -0.02 | 0.01 0.00 | 0.98 0.97"]}, "curves_in_HSE06": {"columns": "x | Q in u½Å | the cell's energy in eV above its own minimum, of Ga_P(-1) | of Ga_P(-2). Brackets mark a point that the curve leaves out, as one charge's electrons are changing their state there or before it, and a dash one that wasn't obtained.", "points": ["-3.82 | -11.53 | 2.566 | –", "-2.73 | -8.26 | 1.382 | (2.654)", "-1.74 | -5.27 | 0.586 | 1.609", "-0.82 | -2.47 | 0.133 | 0.759", "0.00 | 0.00 | 0.000 | 0.246", "0.25 | 0.76 | 0.013 | 0.141", "0.50 | 1.51 | 0.053 | 0.064", "0.75 | 2.27 | 0.120 | 0.016", "1.00 | 3.02 | 0.214 | 0.000", "1.73 | 5.24 | (0.446) | 0.155", "2.43 | 7.33 | – | 0.628", "3.07 | 9.29 | – | 1.432", "3.71 | 11.21 | – | 2.639"]}, "repeats": {"HSE06_in_64_sites_at_one_k_point": {"level_above_valence_band_eV": 1.16, "distance_u½Å": 2.8, "relaxation_energies_eV": [0.24, 0.27], "barriers_eV": {"electron": 0.0}, "sum_of_that_cell's_own_two_relaxation_energies_at_those_structures_eV": {"HSE06 in our DFT code": 0.418, "HSE06 in VASP 6.6.1, at 600 eV": 0.424, "the RPA on HSE06's orbitals, in our DFT code, for which one k-point is rough, above all in a narrow gap": "no result"}}, "HSE06_in_512_sites_at_one_k_point": {"level_above_valence_band_eV": 1.08, "distance_u½Å": 3.06, "relaxation_energies_eV": [0.24, 0.28], "barriers_eV": {"electron": 0.0, "hole": "0.9 to 1.5, by where the extension begins"}, "cross_sections_at_300_K_cm²": {"electron": 2.2e-17}}}, "host_crystal": {"primitive_cell_Å": ["2.9534 -2.9534 0.0000", "-2.9534 0.0000 -2.9533", "2.9534 2.9534 0.0000"], "supercell_matrix": [[-3, -6, -3], [-3, 0, 3], [-3, 0, -3]], "nearest_image_Å": 17.7, "means_over_directions_in_r²SCAN": {"optical_permittivity": 9.74, "static_permittivity": 12.7, "mean_longitudinal_optical_phonon_meV": 42}, "masses_of_one_band_and_valley_in_HSE06": {"electron": {"density_of_states": 0.081, "harmonic_mean": 0.081}, "hole": {"density_of_states": 0.68, "harmonic_mean": 0.17}}}, "notes_on_the_results": {"notes_with_values_in_HSE06_unless_they_name_another_method": ["In this host bonds that should be equal can come out slightly unequal. "]}, "run_times": ["HSE06 relaxation and search for lower electronic states in our DFT code, 2 runs (216 atoms): 29 to 51 s each on one H200.", "HSE06 relaxation and search for lower electronic states in our DFT code (216 atoms): 30 s on one H100.", "HSE06 in our DFT code: both charges' relaxations, the points of both curves, and the searches for lower electronic states, 3 runs (64 to 512 atoms): 97 to 1,777 s each on one H200.", "HSE06 relaxation of the perfect supercell, and band edges in the primitive cell, in our DFT code, 3 runs (64 to 512 atoms): 12 to 30 s each on one H200.", "HSE06 electron–phonon couplings with the band edges in our DFT code, 2 runs (216 to 512 atoms): 206 to 1,262 s each on one H200.", "DD-r²SCAN in our DFT code: both charges' relaxations, the points of both curves, and the searches for lower electronic states (216 atoms): 579 s on one H200.", "DD-r²SCAN relaxation of the perfect supercell, and band edges in the primitive cell, in our DFT code (216 atoms): 21 s on one H200.", "HISS in our DFT code: both charges' relaxations, the points of both curves, and the searches for lower electronic states (216 atoms): 391 s on one H200.", "HISS relaxation of the perfect supercell, and band edges in the primitive cell, in our DFT code (216 atoms): 27 s on one H200.", "r²SCAN in our DFT code: both charges' relaxations, the points of both curves, and the searches for lower electronic states (216 atoms): 1,760 s on 32 vCPUs (AMD EPYC).", "r²SCAN relaxation of the perfect supercell, and band edges in the primitive cell, in our DFT code (216 atoms): 27 s on 32 vCPUs (AMD EPYC)."]}